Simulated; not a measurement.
{"formula": "Cs3AgSe", "space_group": "P2_1/m", "property": "effective masses", "method": {"name": "r²SCAN+rVV10 without spin–orbit coupling or phonons, as the bare bands' conductivity masses, averaged over each edge's carriers at 300 K", "program": "The DFT code and BoltzTraP2 26.3.1", "known_error": "In our tests against HSE06 with spin–orbit coupling, r²SCAN's mean masses were 8% off for the electrons of 12 semiconductors and 13% off for the holes of nine, which were mostly too light."}, "notes": ["A carrier's mass is the harmonic mean over directions.", "The distance to the next band is the least at one k-point, among the states within 0.1 eV of the edge.", "Coordinates of k are in the reciprocal axes of the conventional cell.", "The remaining notes are on the crystal's structure and ground state.", "r²SCAN+rVV10 puts Cu's and Ag's filled d levels too high, so such a compound's gap is typically 0.6 to 1.1 eV too narrow, and can close."], "caution": "The crystal's structure or ground state is in some doubt; see the notes after the results.", "structure": {"cell": {"a": 9.274, "b": 5.303, "c": 9.526, "beta": 115.32}, "sites": [["Cs", "2e", 0.0671, 0.25, 0.1911], ["Cs", "2e", 0.3307, 0.25, 0.9242], ["Cs", "2e", 0.6185, 0.25, 0.4205], ["Ag", "2e", 0.0331, 0.25, 0.5379], ["Se", "2e", 0.6702, 0.25, 0.8258]], "relaxed_in": "r²SCAN+rVV10", "starting_structure": "a calculated one from the Alexandria database"}, "values": {"electron_mass_mₑ": 0.75, "electron_masses_by_direction_mₑ": {"at 6° from a": 1.2, "across that direction": 0.64}, "electron_density_of_states_mass_mₑ": 0.86, "effective_density_of_conduction_states_at_300_K_per_cm3": 2e+19, "conduction_bottom_at": "zone-boundary point k = (0.5, 0, −0.5)", "distance_to_the_next_conduction_band_eV": 0.59, "hole_mass_mₑ": 1.2, "hole_masses_by_direction_mₑ": {"at 18° from the normal to the ab plane": 0.85, "along b": 0.99, "at 18° from a": 3.1}, "hole_density_of_states_mass_mₑ": 1.3, "effective_density_of_valence_states_at_300_K_per_cm3": 3.7e+19, "valence_top_at": "Γ", "distance_to_the_next_valence_band_eV": 2.15}, "ground_state": {"method": "r²SCAN+rVV10", "program": "dft", "energy_above_hull_meV_per_atom": 51, "magnetic_order": "none"}, "notes_on_the_results": {"notes": ["The remaining notes are on the crystal's structure and ground state.", "The crystal's relaxation moved far from the starting structure."]}, "run_times": {"this_property": ["r²SCAN+rVV10 single point with band energies, 6 runs (10 atoms, 54 k-points): from 9 s (bands at 39 k-points) to 39 s (bands at 264 k-points) on 16 vCPUs, summing to 2.3 min.", "BoltzTraP2, band interpolation and Boltzmann transport (10 atoms, 3 bands, 754 irreducible k-points): 20 s on 4 vCPUs (AMD EPYC).", "Together these used 38 vCPU-minutes."]}}